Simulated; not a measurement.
{"formula": "Zn3Fe2Al4O12", "space_group": "C2/m", "property": "refractive index and optical absorption", "method": {"name": "r²SCAN+U by independent particles, moved to HSE06's gap, without excitons, local fields, phonons or spin–orbit coupling", "program": "dft", "known_error": "We have no test on magnets, and in our tests on 54 other crystals with direct gaps over 1.2 eV, it missed the refractive index measured below the gap by 3% on average."}, "notes": ["In a magnet one shift for all transitions is crude, and those within an ion's own shell, which colour many such crystals, are missing.", "The onsets share the error of HSE06's gap. In our tests on 44 magnetic insulators of 3d metals, HSE06 missed the measured gap, mostly an edge of absorption, by 0.7 eV on average, and was usually too wide.", "The remaining notes are on the crystal's structure and ground state.", "In our tests on oxides, the gap in r²SCAN with a U missed measured ones by 0.5 eV on average, and was about as often too wide as too narrow.", "r²SCAN+U can choose the wrong magnetic order, or give one to a crystal that really has none."], "structure": {"cell": {"a": 19.255, "b": 5.76, "c": 8.216, "beta": 114.58}, "sites": [["Zn", "4i", 0.0836, 0, 0.7118], ["Zn", "4i", 0.2488, 0, 0.6243], ["Zn", "4i", 0.4162, 0, 0.0407], ["Fe", "2a", 0, 0, 0], ["Fe", "2d", 0, 0.5, 0.5], ["Fe", "4i", 0.332, 0, 0.3339], ["Al", "4e", 0.25, 0.25, 0], ["Al", "4i", 0.1668, 0, 0.1647], ["Al", "8j", 0.0849, 0.2492, 0.3316], ["O", "4i", 0.0119, 0, 0.2554], ["O", "4i", 0.1586, 0, 0.3911], ["O", "4i", 0.1761, 0, 0.9394], ["O", "4i", 0.3223, 0, 0.0795], ["O", "4i", 0.3436, 0, 0.5896], ["O", "4i", 0.4887, 0, 0.736], ["O", "8j", 0.0843, 0.2637, 0.5631], ["O", "8j", 0.0875, 0.2257, 0.1024], ["O", "8j", 0.2458, 0.2279, 0.2278]], "relaxed_in": "r²SCAN+U (U = 2.5 eV on Fe)", "starting_structure": "a guess, made by putting other elements into another crystal's structure, and relaxing or resizing it with learned potentials"}, "values": {"refractive_index_at_long_wavelengths": 1.89, "electronic_permittivity": 3.58, "refractive_index_at_589_nm": 1.93, "refractive_index_at_589_nm_by_polarisation": {"along b": 1.91, "at 30° from c": 1.92, "at 54° from a": 1.98}, "birefringence_at_long_wavelengths": 0.059, "birefringence_at_589_nm": 0.067, "abbe_number": 28, "onset_of_direct_absorption_at_1_per_μm_eV": 3.55, "onset_above_band_gap_eV": 0.07, "onset_of_direct_absorption_at_10_per_μm_eV": 4.71, "direct_absorption_at_589_nm_per_μm": 0, "efficiency_of_an_ideal_solar_cell_0.5_μm_thick_by_direct_absorption_percent": 1.0}, "ground_state": {"method": "r²SCAN+U", "program": "dft", "energy_above_hull_meV_per_atom": 11, "magnetic_order": "antiferromagnetic"}, "notes_on_the_results": {"notes": ["Every transition is moved up by 1.04 eV, which makes the least direct gap 3.49 eV, as in HSE06. That is also its band gap, to within 0.02 eV. The calculated cell, of 84 atoms, is nearly 6 copies of a smaller one, whose bands it folds together, so the least direct gap here may be an indirect gap of that smaller cell.", "The transition across r²SCAN+U's least direct gap is weak: its Kane energy 2|p|²/m is 0.03 eV, as a mean over polarisations. The first transition at that point whose mean Kane energy is 1 eV or more lies 2.09 eV higher.", "Some polarisation reaches 1 per μm at 3.49 eV, and at 3.79 eV all of them do, a spread of 0.31 eV. The first polarisation lies along b and the last at 6° from c, 90° apart. In between, the strongest absorption falls back to 1.7 per μm, at 3.56 eV.", "Up to 10 eV, the mean ε₂, smoothed by 0.1 eV, has peaks of 2.0 at 5.1 eV, 2.8 at 5.9 eV, 3.1 at 6.6 eV and 1.8 at 9.3 eV."]}, "run_times": {"this_property": ["HSE06 single point with band energies (84 atoms, 5 k-points, bands at 6 k-points, spin-polarised): 2.1 min on 32 vCPUs (AMD EPYC).", "r²SCAN+U single point with independent-particle optics (84 atoms, 64 k-points, 545 bands, k·p interpolation between the k-points, spin-polarised): 11 min on 16 vCPUs (AMD EPYC).", "r²SCAN+U single point with independent-particle optics (84 atoms, 64 k-points, 1 k-point for the optics, 148 empty bands, spin-polarised): 13 min on 16 vCPUs (AMD EPYC).", "Together these used 7.4 vCPU-hours."]}}